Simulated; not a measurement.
{"formula": "SrCu2In3", "space_group": "Cmcm", "property": "optical response and colour of a metal", "method": {"name": "r²SCAN", "program": "dft", "known_error": "In our tests on 21 metals, its reflectance near 633 nm missed the measured one by 4 percentage points in the median, but by 19 to 28 in copper, TiN and AuAl₂, and in an earlier test by 38 in VN."}, "notes": ["The spectrum is that of independent particles, without local fields or spin–orbit coupling. The free electrons' damping isn't calculated, but taken as 0.1 eV. The transitions between bands are smeared by 0.1 eV, and their lifetimes, which would smooth peaks and dips, are left out.", "A reflectance is a flat surface's at normal incidence, and the colour is that of its mirror reflection in daylight. They and ε are means over polarisations. The film is free-standing and has that mean ε, and the sunlight is AM1.5G. The sphere is far smaller than the wavelength, and a value for a range is a mean over photon energy.", "r²SCAN puts the filled d bands of Cu too high, so any transitions from them begin too low, in a true metal by some tenths of an eV.", "The lowest plasmon is taken as the first energy at which ε₁ rises through zero with an ε₂ under 2, or under 5 if that zero is sharp. The strongest peak of energy loss can lie far higher. Over 8 eV ε₁ often grazes zero, so the plasmon can be many eV wide, and another zero could have counted. Its energy hasn't been tested against measurement."], "values": {"unscreened_plasma_energy_of_free_electrons_eV": 2.9, "least_unscreened_plasma_energy_over_polarisations_eV": 1.93, "polarisation_of_plasmon_and_onset": "along b", "lowest_plasmon_eV": 11.51, "interband_onset_eV": null, "reflectance_percent": {"450 nm": 64, "550 nm": 63, "633 nm": 61, "650 nm": 61}, "permittivity_at_633_nm": {"ε1": -1.6, "ε2": 30}, "interband_ε2": {"0.5 eV": 46, "0.75 eV": 28, "1 eV": 40, "1.25 eV": 41, "1.5 eV": 36, "2 eV": 29, "3 eV": 14, "5 eV": 5.3}, "plasmonic_quality_−ε1/ε2_at_633_nm": 0.05, "colour_CIELAB": {"L*": 83, "a*": -1, "b*": -1, "C*": 2}, "sunlight_absorbed_by_an_opaque_piece_percent": 38, "daylight_through_a_10_nm_film_percent": 15, "width_of_hyperbolic_range_eV": 0.0, "absorption_of_a_small_sphere_in_water_um2_per_um3": {"400 to 700 nm": 12, "700 to 1350 nm": 3.5}, "mean_interband_ε2_from_800_to_2500_nm": 37}, "structure": {"cell": {"a": 11.191, "b": 8.76, "c": 5.469}, "sites": [["Sr", "4c", 0, 0.1655, 0.25], ["Cu", "8e", 0.2943, 0, 0], ["In", "4c", 0, 0.5642, 0.25], ["In", "8g", 0.1914, 0.7825, 0.25]], "relaxed_in": "r²SCAN", "starting_structure": "a calculated one from the Alexandria database"}, "ground_state": {"method": "r²SCAN", "program": "dft", "energy_above_hull_meV_per_atom": 79, "magnetic_order": "none"}, "notes_on_the_results": {"notes": ["The free electrons' plasma energy is 2.90 eV (1.9 along a, 3.4 along b and 3.2 along c). The plasmon is given for light polarised along b, where the crystal conducts best. That polarisation's ε₁ first rises through zero at 0.64 eV, but with an ε₂ of 30 that is too damped to count as a plasmon. The lowest zero that is sharp, or has little loss, is the plasmon at 11.51 eV.", "Up to 8 eV, the mean ε₂ of the transitions between bands has a local peak of 45 at 1.2 eV. For light polarised along b, the ε₂ of the transitions between bands is already over 1 at 0.3 eV, the lowest energy that is looked at, so no onset is given. A clear window, in which it stays under 1 just above the plasmon, is looked for only where the plasmon lies under 5 eV.", "At 633 nm, by axis, ε is −5.5 + 28i along a, −2.2 + 28i along b and 2.7 + 34i along c. Depending on the polarisation, it reflects 63% along a, 60% along b and 61% along c, a contrast of 3 points.", "The absorption of a small sphere of it in water has no strong, clear peak between 0.5 and 5 eV, but rises to 102 μm² per μm³ by 5 eV. The sphere's plasmon needs ε₁ near −3.5 and a small ε₂.", "From 1.18 eV to 2.03 eV, ε₁ is negative for one polarisation and positive for another, and that is the widest of several such stretches. But to count as hyperbolic it has to be larger in size than ε₂ in both, and no such range is 0.05 eV wide. Within that stretch it comes nearest at 1.89 eV, where ε is −5.1 + 29i along a, −1.5 + 29i along b and 6.2 + 34i along c."]}, "run_times": {"this_property": ["r²SCAN single point with independent-particle optics (12 atoms, 216 k-points, 174 bands, k·p interpolation between the k-points): 3.8 min on 4 vCPUs (Intel Xeon)."]}}